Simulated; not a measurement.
{"reaction": "SiH2I2 + NH3 → SiHI2(NH2) + H2", "what": "Exchange of H in diiodosilane with NH3, in the gas", "ligands": {"NH2": "amido"}, "about": "Each species is calculated as one uncharged molecule in vacuum, in its lowest form found, whatever its form in a real solid, liquid or vapour. Molecules are chosen to fill series, and some have never been made.", "series": ["Exchange of H in SiH2Z2 with NH3, in the gas", "Exchange of H in SiH2I2 with a co-reactant, in the gas"], "method": {"program": "The DFT code, in Gaussian basis sets, with all electrons and scalar relativity (X2C).", "structures": "Shapes, conformers and spins were searched with the learned potential OrbMol-v2. The lowest few of each spin were then relaxed in PBE0-D3(BJ), which also gave the harmonic vibrations. That used x2c-TZVPPall on C and H, and the energies' basis on other atoms.", "energies": "Single points on those structures, each with a search for lower electronic states, in x2c-TZVPPall (quadruple zeta from K on) with added diffuse functions, and with no counterpoise correction. Open shells are unrestricted, and so is a singlet where that lowers it. Each species has the spin that is lowest in ωB97M-V, which is the main method. ωB97M(2) is a double hybrid.", "CCSD(T)": "On restricted Hartree–Fock orbitals, in x2c-TZVPPall, plus MP2's change on going to x2c-QZVPPall with added diffuse functions. Hf to Hg instead have cc-pwCVTZ-PP and cc-pwCVQZ-PP, with core potentials. The valence is correlated, with any shells just under it, and the rest is frozen. It isn't extrapolated to a complete basis.", "thermal_terms": "An ideal gas at 1 bar, of rigid rotors with PBE0-D3(BJ)'s unscaled harmonic vibrations. The entropy of modes under about 100 cm⁻¹ is damped by Grimme's formula. Only one conformer counts, so entropies and free energies of floppy molecules are rough. All the methods share these terms, and the spin–orbit shift.", "charges_and_bond_orders": "Intrinsic charges and spin populations come from the DFT code's own form of intrinsic atomic orbitals, and bond orders are Wiberg–Mayer indices in similar orbitals.", "spin_orbit_coupling": "Its shift is that of self-consistent two-component PBE0, in a triple-zeta basis with spin–orbit core potentials on heavy atoms. A light degenerate radical has its first-order lowering instead, and a free F, Cl or Br atom has its hydride's shift plus that lowering (an atom's from the DFT code's built-in PBE atom)."}, "check_against_measurements": "On 30 measured exchange enthalpies (nearly all the mean, per ligand, of replacing all of a centre's halides, methyls or hydrides with HF or water), ωB97M-V is off by a mean of 5 kJ/mol (11%), and passes the marks that were set beforehand. Its changes between like molecules are 19% off, and 58 of the 58 clear ones have the right sign. The other methods' mean errors are PBE0-D3(BJ) 15% on 32, r²SCAN-D4 10% on 32, ωB97M(2) 9.7%, CCSD(T) 7.6%. Cases that the two ωB97M functionals were probably fitted to don't count for those.", "check_of_the_search": "Of 139 random reactions that were searched again, with 2.5 times the effort and other random starts, 0 of 263 species and 2 of 32 saddles came out over 4 kJ/mol lower. The largest fall in a barrier was 41 kJ/mol (13%). The reaction enthalpies moved by a mean of 0.1 kJ/mol (0.04%). That leaves out 1 whose repeat hadn't ended.", "products_less_reactants": {"enthalpy_at_298_K_kJ_per_mol": {"ωB97M-V": -51.6, "PBE0-D3(BJ)": -47.0, "r²SCAN-D4": -54.4, "ωB97M(2)": -51.0, "CCSD(T)": -51.6}, "agreement": "The 5 values agree on its sign. They span 7 kJ/mol, or 14% of ωB97M-V's.", "its_parts_kJ_per_mol": {"ωB97M-V electronic energy": -38.9, "spin–orbit shift": 0.1, "PBE0-D3(BJ) zero-point energy": -16.4, "heating to 298 K": 3.5}, "PBE0-D3(BJ)_entropy_at_298_K_J_per_mol_K": -16, "ωB97M-V_Gibbs_energy_at_1_bar_kJ_per_mol": {"298 K": -47, "500 K": -45, "700 K": -44}, "D3(BJ)_dispersion's_part_of_PBE0's_value_kJ_per_mol": -5.1}, "barrier": {"path": "One step, in the reactant's spin, in which one molecule of the co-reactant binds to the centre, and passes a hydrogen to the leaving ligand's donor atom. No other mechanism was searched, and one may be faster. Any complex of the two reactants isn't calculated here. Where a Lewis acid meets a base such as NH3 or H2O, the barrier from their complex can be higher by 100 kJ/mol or more.", "search": "It's the lowest found in 16 tries with the learned potential OrbMol-v2, refined in PBE0-D3(BJ). It was followed downhill to both sides in PBE0-D3(BJ) too.", "check_against_measurements": "This kind of step is unchecked, as the check had no such case. A check on 9 measured activation energies (of β-hydride elimination from alkyls of B, Al and Ga, and of the decay of SiH4, Si2H6 and GeH4) missed its marks, as only 5 gave a saddle in PBE0. With ωB97M-V added for such saddles, 9 of the same cases give one, and ωB97M-V is off by a mean of 10 kJ/mol (6.3%), and most on Si2H6, whose saddle lies under its products. Its changes between like molecules are 83% off, and too few are clear for a verdict.", "from_the_separate_reactants_to_the_saddle_without_tunnelling": {"enthalpy_at_298_K_kJ_per_mol": {"ωB97M-V": 144.6, "PBE0-D3(BJ)": 128.1, "r²SCAN-D4": 127.0, "ωB97M(2)": 150.3, "CCSD(T)": 151.9}, "agreement": "The 5 values agree on its sign. They span 25 kJ/mol, or 17% of ωB97M-V's.", "its_parts_kJ_per_mol": {"ωB97M-V electronic energy": 153.4, "spin–orbit shift": -0.3, "PBE0-D3(BJ) zero-point energy": -3.9, "heating to 298 K": -4.6}, "PBE0-D3(BJ)_entropy_at_298_K_J_per_mol_K": -142, "ωB97M-V_Gibbs_energy_at_1_bar_kJ_per_mol": {"298 K": 187, "500 K": 216, "700 K": 245}, "D3(BJ)_dispersion's_part_of_PBE0's_value_kJ_per_mol": -11.0}, "saddle_in_PBE0-D3(BJ)": {"imaginary_wavenumber_cm⁻¹": 1505, "breaking": [{"bond": "N–H", "length_Å": 1.264, "order": 0.44}, {"bond": "Si–H", "length_Å": 1.776, "order": 0.36}], "forming": [{"bond": "H–H", "length_Å": 1.084, "order": 0.33}, {"bond": "Si–N", "length_Å": 1.837, "order": 0.64}], "moving_hydrogen's_intrinsic_charge_e": 0.26, "centre's_intrinsic_charge_e": 0.72, "atoms_Å": "Si 0.000 0.000 0.000; H 0.894 -1.168 0.019; H 1.432 0.923 0.501; I -1.095 0.866 2.007; I -1.976 -1.158 -1.125; N 0.344 1.173 -1.371; H 1.265 1.274 -0.511; H 0.377 0.779 -2.306; H -0.255 1.991 -1.370"}}, "rates": {"method": "Transition-state theory for this one path, with no tunnelling or recrossing, for a free precursor molecule in 100 Pa of the co-reactant. It's capped where the step or its reverse would outrun the collisions of hard spheres 5 Å across. Where the two bind by over about 90 kJ/mol, most of the precursor can be held as their complex, and reacts more slowly than this. It's the forward rate alone, in the high-pressure limit, so a small molecule at a reactor's pressure can be far slower, and a surface far faster. The rates aren't checked against measurements, and an error of 10 kJ/mol changes one 8-fold at 300 °C. The methods share their entropies, whose error can be tenfold too, and isn't in the spread.", "200 °C": {"log10_of_the_rate_per_s": {"ωB97M-V": -13.4, "PBE0-D3(BJ)": -11.6, "r²SCAN-D4": -11.5, "ωB97M(2)": -14.1, "CCSD(T)": -14.3}, "spread_across_methods_in_powers_of_ten": 2.8, "in_ωB97M-V": {"set_by": "the saddle", "ΔH_kJ_per_mol": 145, "log10_of_the_prefactor_of_exp(−ΔH/RT)_per_s": 2.5}}, "300 °C": {"log10_of_the_rate_per_s": {"ωB97M-V": -10.6, "PBE0-D3(BJ)": -9.1, "r²SCAN-D4": -9.0, "ωB97M(2)": -11.1, "CCSD(T)": -11.2}, "spread_across_methods_in_powers_of_ten": 2.3, "in_ωB97M-V": {"set_by": "the saddle", "ΔH_kJ_per_mol": 145, "log10_of_the_prefactor_of_exp(−ΔH/RT)_per_s": 2.7}}, "400 °C": {"log10_of_the_rate_per_s": {"ωB97M-V": -8.6, "PBE0-D3(BJ)": -7.3, "r²SCAN-D4": -7.2, "ωB97M(2)": -9.0, "CCSD(T)": -9.1}, "spread_across_methods_in_powers_of_ten": 1.9, "in_ωB97M-V": {"set_by": "the saddle", "ΔH_kJ_per_mol": 146, "log10_of_the_prefactor_of_exp(−ΔH/RT)_per_s": 2.8}}}, "species": [{"species": "SiH2I2", "name": "diiodosilane", "formula": "H2I2Si", "spin": "singlet", "starts_relaxed": {"by the learned potential": 16, "by DFT, until clearly higher": 3}, "in_PBE0-D3(BJ)": {"bonds_to_the_centre": [{"ligand": "H", "count": 2, "distances_Å": {"Si–H": 1.477}, "bond_order": 0.91, "relaxed_force_constant_N_per_m": 291, "ligand's_intrinsic_charge_e": -0.1}, {"ligand": "I", "count": 2, "distances_Å": {"Si–I": 2.431}, "bond_order": 1.0, "relaxed_force_constant_N_per_m": 188, "ligand's_intrinsic_charge_e": -0.15}], "angles_degrees": {"H–Si–H": [112], "H–Si–I": [108], "I–Si–I": [112]}, "centre's_charge_e": {"intrinsic": 0.5, "Bader": 2.46}, "dipole_moment_D": 0.81, "highest_filled_level_eV": -7.76, "orbital_gap_eV": 6.26, "zero_point_energy_kJ_per_mol": 49.0, "entropy_at_298_K_J_per_mol_K": 326, "strongest_harmonic_infrared_bands_[cm⁻¹,km/mol]": [[402, 82], [789, 325], [922, 105], [2246, 54], [2265, 41]], "atoms_Å": "Si 0.000 0.000 0.000; H 1.064 -0.823 -0.610; H 0.408 1.413 0.136; I -0.463 -0.875 2.220; I -1.961 -0.096 -1.434"}}, {"species": "NH3", "name": "ammonia", "formula": "H3N", "smiles": "N", "spin": "singlet"}, {"species": "SiHI2(NH2)", "name": "aminodiiodosilane", "formula": "H3I2NSi", "spin": "singlet", "starts_relaxed": {"by the learned potential": 24, "by DFT, until clearly higher": 3}, "in_PBE0-D3(BJ)": {"bonds_to_the_centre": [{"ligand": "H", "count": 1, "distances_Å": {"Si–H": 1.474}, "bond_order": 0.89, "relaxed_force_constant_N_per_m": 294, "ligand's_intrinsic_charge_e": -0.11}, {"ligand": "I", "count": 1, "distances_Å": {"Si–I": 2.432}, "bond_order": 0.98, "relaxed_force_constant_N_per_m": 185, "ligand's_intrinsic_charge_e": -0.16}, {"ligand": "I", "count": 1, "distances_Å": {"Si–I": 2.456}, "bond_order": 0.91, "relaxed_force_constant_N_per_m": 169, "ligand's_intrinsic_charge_e": -0.21}, {"ligand": "NH2", "count": 1, "distances_Å": {"Si–N": 1.699}, "bond_order": 0.93, "relaxed_force_constant_N_per_m": 413, "ligand's_intrinsic_charge_e": -0.32}], "angles_degrees": {"H–Si–I": [106, 110], "H–Si–N": [109], "I–Si–I": [109], "I–Si–N": [107, 115]}, "centre's_charge_e": {"intrinsic": 0.8, "Bader": 2.61}, "dipole_moment_D": 2.06, "highest_filled_level_eV": -7.43, "orbital_gap_eV": 6.26, "zero_point_energy_kJ_per_mol": 96.8, "entropy_at_298_K_J_per_mol_K": 372, "strongest_harmonic_infrared_bands_[cm⁻¹,km/mol]": [[448, 281], [691, 71], [783, 140], [886, 111], [898, 74]], "atoms_Å": "Si 0.000 0.000 0.000; H -0.457 -0.936 -1.043; I 0.285 2.231 -0.924; I -1.798 0.073 1.672; N 1.513 -0.504 0.586; H 2.066 0.128 1.143; H 1.628 -1.459 0.891"}}, {"species": "H2", "name": "hydrogen", "formula": "H2", "smiles": "[H][H]", "spin": "singlet"}], "run_times": ["search over shapes, conformers and spins, with the learned potential OrbMol-v2, 4 runs (2 to 7 atoms): 10 to 20 s each on 4 vCPUs (AMD EPYC, Intel Xeon).", "PBE0-D3(BJ) relaxations and vibrations, in the DFT code, 4 runs (2 to 7 atoms): 3 to 330 s each on 4 vCPUs (AMD EPYC).", "single points in four functionals, with PBE0's charges and bond orders, in the DFT code, 5 runs (2 to 9 atoms): 10 to 78 s each on 4 vCPUs (AMD EPYC).", "PBE0 single points without and with spin–orbit coupling, in the DFT code, 5 runs (2 to 9 atoms): 3 to 7 s each on 4 vCPUs (AMD EPYC).", "CCSD(T) in a triple-zeta basis, and MP2 in a quadruple-zeta one, in the DFT code (5 atoms): 12 s on 8 vCPUs (AMD EPYC).", "CCSD(T) in a triple-zeta basis, and MP2 in a quadruple-zeta one, in the DFT code, 2 runs (2 to 4 atoms): 3 s each on 4 vCPUs (AMD EPYC).", "CCSD(T) in a triple-zeta basis, and MP2 in a quadruple-zeta one, in the DFT code, 2 runs (7 to 9 atoms): 16 to 23 s each on 16 vCPUs (AMD EPYC).", "search for the saddle point, with the learned potential OrbMol-v2 (9 atoms): 103 s on 4 vCPUs (AMD EPYC).", "PBE0-D3(BJ) saddle search and vibrations, in the DFT code (9 atoms): 445 s on 4 vCPUs (AMD EPYC)."]}